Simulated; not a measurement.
{"formula": "Sr6Au(CN2)2N3", "space_group": "P2_12_12", "property": "band gap under pressure", "method": {"name": "r²SCAN, from cells of slightly less and more volume with the shape and atoms relaxed, at 0 K", "program": "dft", "known_error": "In our tests of r²SCAN on nine mostly stiff crystals without moments, the gap's dE/d ln V was on average 1.0 eV from the measured one and its dE/dP 7 meV per GPa, though a soft crystal's error per GPa can be many times that."}, "notes": ["The slopes leave out spin–orbit coupling, which can change them.", "The remaining notes are on the crystal's structure and ground state.", "The gap in r²SCAN is typically 20 to 30% too narrow, by our tests."], "caution": "Some of these results are doubtful; see the notes after them.", "structure": {"cell": {"a": 10.068, "b": 14.694, "c": 3.837}, "sites": [["Sr", "4c", 0.0675, 0.3897, 0.4634], ["Sr", "4c", 0.1094, 0.8296, 0.984], ["Sr", "4c", 0.2414, 0.5523, 0.9587], ["Au", "2a", 0, 0, 0.5144], ["C", "4c", 0.2216, 0.2136, 0.661], ["N", "2b", 0, 0.5, 0.9547], ["N", "4c", 0.1253, 0.2377, 0.8349], ["N", "4c", 0.1746, 0.6899, 0.4848], ["N", "4c", 0.1874, 0.9375, 0.5153]], "relaxed_in": "r²SCAN", "starting_structure": "a guess, made by putting other elements into another crystal's structure, and relaxing or resizing it with learned potentials"}, "values": {"gap_slope_with_pressure_meV_per_GPa": -13.9, "gap_slope_with_log_volume_eV": 0.86, "least_direct_gap_slope_with_log_volume_eV": 0.68, "hydrostatic_bulk_modulus_GPa": 61.9}, "ground_state": {"method": "r²SCAN", "program": "dft", "energy_above_hull_meV_per_atom": 0, "band_gap_eV": 1.27, "band_gap_with_spin_orbit_eV": 1.2, "magnetic_order": "none"}, "notes_on_the_results": {"notes": ["With 2% less and more volume (steps of 0.02 in ln V), and the shape and atoms relaxed, the pressure changes by +1.30 and −1.18 GPa, which is a bulk modulus of 61.9 GPa. Each 1% of volume changes a by 0.21%, b by 0.38% and c by 0.41%.", "The r²SCAN gap changes by −17 meV when squeezed and by +17 meV when stretched, so dE/d ln V is 0.86 eV and dE/dP is −13.9 meV per GPa.", "The least direct gap changes by −14 meV when squeezed and by +13 meV when stretched, so its dE/d ln V is 0.68 eV and its dE/dP is −11.0 meV per GPa.", "A slope of under 1 eV in the volume is within the method's error, so even its sign is unsure."]}, "run_times": {"this_property": ["r²SCAN relaxation in a fixed cell, 6 runs (32 atoms, 72 k-points): from 44 s (4 steps) to 67 s (6 steps) on 16 vCPUs, summing to 5.5 min.", "r²SCAN single point with band energies, 3 runs (32 atoms, 20 k-points, bands at 27 k-points): 19 to 22 s each on 16 vCPUs (AMD EPYC), summing to 63 s.", "Together these used 1.7 vCPU-hours."]}}